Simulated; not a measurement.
{"formula": "C15H14BrCuN3O2", "space_group": "P-1", "property": "band gap", "method": {"name": "HSE06, without phonons or spin–orbit coupling", "program": "dft", "known_error": "In our tests on nine magnetic oxides of copper, HSE06's gap was always wider than the measured one, by 1.4 eV on average."}, "notes": ["Excitations within a partly filled d shell can absorb light far below this gap.", "Coordinates of k are in the reciprocal axes of the conventional cell.", "The remaining notes are on the crystal's structure and ground state.", "r²SCAN binds monovalent Cu in oxides too weakly against divalent Cu and the metal, by about 0.1 eV for each Cu atom in our test against measurement. So it makes Cu₂O unstable against CuO and Cu, though the real one is stable. r²SCAN binds monovalent Cu in halides too weakly against divalent Cu and the metal, by 0.3 to 0.5 eV for each Cu atom in our tests against measurement. So it makes the real CuCl, CuBr and CuI unstable, and halides with less Cu too stable.", "r²SCAN+rVV10 can choose the wrong magnetic order, or give one to a crystal that really has none."], "caution": "The crystal's structure or ground state is in some doubt; see the notes after the results.", "structure": {"cell": {"a": 7.952, "b": 9.471, "c": 10.101, "alpha": 92.07, "beta": 90.9, "gamma": 94.28}, "sites": [["N", "2i", 0.128, 0.3953, 0.3139], ["N", "2i", 0.1707, 0.3891, 0.5647], ["N", "2i", 0.2721, 0.5805, 0.0375], ["H", "2i", 0.0213, 0.187, 0.3297], ["H", "2i", 0.0782, 0.851, 0.1965], ["H", "2i", 0.1218, 0.6823, 0.6478], ["H", "2i", 0.1504, 0.8617, 0.4378], ["H", "2i", 0.1552, 0.3219, 0.8881], ["H", "2i", 0.1436, 0.1185, 0.0105], ["H", "2i", 0.1629, 0.566, 0.9816], ["H", "2i", 0.2028, 0.8875, 0.9035], ["H", "2i", 0.282, 0.1952, 0.2259], ["H", "2i", 0.3144, 0.4708, 0.7245], ["H", "2i", 0.3955, 0.6923, 0.8908], ["H", "2i", 0.4701, 0.039, 0.3367], ["H", "2i", 0.4741, 0.1922, 0.7685], ["H", "2i", 0.4768, 0.3413, 0.97], ["Cu", "2i", 0.3001, 0.491, 0.4242], ["C", "2i", 0.0077, 0.7835, 0.2637], ["C", "2i", 0.0095, 0.2946, 0.3714], ["C", "2i", 0.0442, 0.2975, 0.518], ["C", "2i", 0.0477, 0.7904, 0.3978], ["C", "2i", 0.1218, 0.4236, 0.1877], ["C", "2i", 0.1233, 0.3117, 0.7834], ["C", "2i", 0.2098, 0.396, 0.6944], ["C", "2i", 0.2286, 0.0508, 0.058], ["C", "2i", 0.2616, 0.9213, -0.0018], ["C", "2i", 0.2679, 0.5304, 0.1577], ["C", "2i", 0.3041, 0.0933, 0.1797], ["C", "2i", 0.3693, 0.8334, 0.0602], ["C", "2i", 0.3998, 0.6903, -0.0012], ["C", "2i", 0.4111, 0.0057, 0.2421], ["C", "2i", 0.4435, 0.8764, 0.1826], ["O", "2i", 0.0201, 0.3725, 0.1005], ["O", "2i", 0.378, 0.5639, 0.2462], ["Br", "2i", 0.4421, 0.6841, 0.5524]], "relaxed_in": "r²SCAN+rVV10", "starting_structure": "a measured one from the Crystallography Open Database"}, "values": {"band_gap_eV": 3.38, "gap_type": "direct", "valence_top_at": "zone-boundary point k = (0.5, 0, −0.5)", "conduction_bottom_at": "zone-boundary point k = (0.5, 0, −0.5)", "least_direct_gap_eV": 3.38, "sizes_of_the_largest_moments_within_atomic_spheres_μB": {"Cu": 0.7}}, "ground_state": {"method": "r²SCAN+rVV10", "program": "dft", "energy_above_hull_meV_per_atom": 206, "band_gap_eV": 1.48, "magnetic_order": "ferromagnetic", "kind_of_order_is_decided_in_this_method": false}, "notes_on_the_results": {"notes": ["Both edges belong to the minority spin.", "The remaining notes are on the crystal's structure and ground state.", "The magnetic order is undecided, since the lowest states are too close to rank with confidence."]}, "run_times": {"this_property": ["HSE06 single point with band energies (72 atoms, 12 k-points, bands at 7 k-points, spin-polarised): 2.1 min on 32 vCPUs (Intel Xeon)."]}}